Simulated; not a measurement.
{"film": "amorphous In–Ga–Zn oxide (In:Ga:Zn = 2:1:2)", "defect": "one F in place of an O", "series": "F atoms in place of O in amorphous In–Ga–Zn oxide (In:Ga:Zn = 2:1:2), from site to site", "method": "Plane-wave PAW DFT in our DFT code, at the one k-point (¼, ¼, ¼) and at the film's own fixed lattice. r²SCAN found the structures, with the middle of a smooth cutoff at 330 eV in the searches and then at 540 eV. HSE06, DD-PBE0 and HISS are single points at those structures, at 510 eV. DD-PBE0 has 1/ε∞ = 0.265 of exact exchange, by the film's calculated ε∞, and HISS is a double range-separated hybrid. An even number of electrons was relaxed without spin, and then tested for a lower magnetic state in r²SCAN, but not in the hybrids. \"HSE06, relaxed\" is no single point, but has each structure converged again in HSE06. At each charge DFT relaxed starting structures about the site. Where a first round of those gave a form of the wanted sort, with an even number of electrons, a learned potential proposed more. The lowest form of that sort was taken, which needn't be the lowest in the cell. Where hops were searched, it then settled, step by step, into any lower minimum that it reaches with its charge kept, either over less than 0.2 eV or, if that minimum is no hop away, by a way no higher than its lowest hop. The film wasn't annealed about it. At +1 it's the ion F⁻ at the chosen O's site, or within 2.5 Å of it. At −1, r²SCAN searched for a form that traps two further electrons on metals, of which one lies within 4.2 Å of that site or of the ion. Where there is none, or the level (+1/−1) lies over the conduction edge, it's a shallow donor as far as this search shows, and any such trap is at most metastable. Its starts had the ion at or beside its site, so that form and level are for an ion that has had no time to diffuse away. Parting into a neutral vacancy and a distant ion is often lower, and is estimated apart, where both were calculated. That adds the vacancy's formation energy to that of the added ion that is its cell's lowest in r²SCAN, with no interaction or barrier. Charge 0 wasn't searched, since all three traps of one electron that we tested gave it to the band in a larger cell. A formation energy has the Fermi level at the same method's conduction edge, counts F from ½F₂ and O from ½O₂ at rest, and has Kumagai and Oba's correction for a charge's images. A level (q/q′) is the Fermi level at which those charges' lowest forms tie. Unless they say otherwise, levels are counted from the same method's conduction edge in the perfect cell, with its atoms at rest, so a positive one is in the band. The valence edge is that cell's highest filled level, and a level under it means that the holes would rather be in the band. Two charges' forms may lie at different places, and what is calculated from both then includes the energy of that move. The edges are from a 2×2×2 mesh through Γ. Electrons that spread over more than a quarter of the atoms are the band's, and give no value. Atoms' charges and spins, lengths and harmonic wavenumbers are r²SCAN's, the last with all but the defect's own atoms held. A free energy adds the ideal gases, those atoms' modes and an O₂'s spin states, less the chosen O's three modes for each O of the film that those atoms include or replace, and no other change in the film's vibrations or edges. To see whether the glass itself had relaxed, each of r²SCAN's forms was undone and relaxed, which can miss a gain. A form one hop away wasn't, and may include one. It's the end of a hop that was recorded, and others may end lower. In, Ga and Zn count as bonded to O, F or N within 2.65, 2.35 and 2.5 Å, and to Cl within 0.35 more. Two anions are bonded within 2.1 Å, or 2.3 with Cl. A metal's count of O leaves out an added O₂. Its bond to O is broken or made if it passes that length by 0.15 Å on both sides. Coordinates are in Å from the middle of the defect's anions, or from the O that has most of a lone hole, as are a form's distances to the chosen site and to other forms. The film's change leaves out any atom that is added or taken out, with its bonds.", "film's_making": "The film is modelled by 7 cubic, periodic and stoichiometric cells of 161 atoms, with no surface and no hydrogen of their own. A learned potential cooled each from a melt, at 10 K/ps from 1,900 to 700 K, at no pressure. 1 more of this film's cells was dropped for beginning to crystallise. r²SCAN relaxed the cells to zero pressure, though a cube keeps a shear stress of about 1 GPa, and aged them: it put a vacancy (neutral, and +2) or a proton at each O, or a hydride beside each metal atom, relaxed, undid that and relaxed again, and kept any form that was over 0.04 eV lower with no O–O or metal–metal bond. A wider search can still find lower ones. A sputtered or ALD film isn't made so, and its structure may differ.", "known_errors": "At 30 sites of ten such defects in three compositions, r²SCAN's search was repeated with up to twice the starts and other random shakes. Of their 55 forms, 51 kept their energy within 0.05 eV. The other four differed by 0.3 to 0.5 eV (20 to 35% of r²SCAN's mean gap), two each way, so a search can miss a lower form. The two that fell were among the five traps beside F or Cl, so the level (+1/−1) may well be too high, there by 0.15 eV. In cells four times as large, relaxed again in r²SCAN at the lower cutoff and with no new search, 55 formation energies moved by 0.13 eV, and 39 levels by 0.12 (root mean squares; both about 9% of that gap). Those of charged added O, of two holes and of two trapped electrons moved by up to 0.5. At the same structures, 16 r²SCAN levels differed in VASP by 0.04 eV, and 47 formation energies by 0.08 (root mean squares; 3 and 6% of that gap). From each method's conduction edge, 27 two-electron levels of added O, and of N, F or Cl in an O's place, lay on average 0.60 eV higher in r²SCAN than in the RPA with G₀W₀'s edge, and 0.42 higher in HSE06 (20 and 14% of G₀W₀'s gap). DD-PBE0's and HISS's differed from the RPA's by 2 and 4% of it (root mean squares).", "lab_check": "No energy or level of this defect in an amorphous film was compared with a measurement, so those and their trends with composition are unchecked. In crystals, the enthalpies of making ZnF₂ and GaF₃ from their metals' oxides and F₂, with O₂ given off, were compared with measured ones, at 298 K and with r²SCAN's harmonic modes. HSE06's were 2.5% off (0.05 eV for each F; a root mean square), within our bar of 0.2 eV, r²SCAN's and DD-PBE0's 3%, and HISS's 6%. In crystalline In₂O₃ and ZnO, r²SCAN's search found no form that traps further electrons. That agrees with measured films of In₂O₃ and (Mg,Zn)O, in which F is a shallow donor, though most of their F gives no carrier. HSE06's gap of amorphous InGaZnO₄ is 21% under measured ones, and DD-PBE0's and HISS's are 8 to 9% over.", "cell": {"atoms": "In28 Ga14 Zn28 O91", "side_Å": 12.76, "film's_density_g/cm³": 6.03}, "site": "cell 5, site 159 (GaZn3), an O that was chosen at random, apart from its cell's others", "that_O_in_the_perfect_film": {"its_metals_(and_how_many_O_each_has)": "Ga at 1.90 Å (5 O), Zn at 2.05 Å (4 O), Zn at 2.05 Å (5 O), Zn at 2.05 Å (4 O)", "Bader_charge_e": -1.28, "electron's_potential_energy_over_the_mean_at_O_eV": 0.01, "atoms_within_3.5_Å_of_it_xyz": "O 0.00 0.00 0.00; Ga -0.92 -1.37 -0.95; Zn 2.04 -0.13 -0.15; Zn 0.03 0.27 2.03; Zn -1.35 1.42 -0.60; O -2.01 0.00 -1.87; O 2.05 0.28 1.82; O -2.27 -0.30 1.65; O 0.56 -2.96 -0.10; O -0.14 -1.63 -2.65; O 1.08 0.77 -2.86; O -0.37 2.98 -1.29; O -0.18 -1.52 2.91; O 2.83 1.80 -0.39; O 2.78 -1.49 -1.34; Zn 0.81 -2.81 1.79; O -2.37 -2.45 -0.55"}, "cell's_gap_eV": {"r²SCAN": 1.16, "HSE06": 2.26, "DD-PBE0": 3.1, "HISS": 3.17, "HSE06, relaxed": 2.3}, "calculated_static_permittivity_in_the_correction": 13.2, "charges": [{"charge": "+1", "starting_structures": "26", "it_is": "a fluoride ion", "its_anions": [{"atom": "F", "its_metals_(and_how_many_O_each_has)": "Ga at 1.94 Å (4 O), Zn at 2.24 Å (4 O), Zn at 2.38 Å (3 O), Zn at 2.46 Å (4 O)", "Bader_charge_e": -0.8}], "from_the_chosen_site_Å": 0.14, "film's_change": {"furthest_move": "Zn by 0.50 Å", "bonds_made": "1 Zn–O"}, "atoms_within_3.5_Å_xyz": "F 0.00 0.00 0.00; Ga -0.95 -1.38 -0.98; Zn -0.01 0.51 2.19; Zn -1.53 1.66 -0.76; Zn 2.46 -0.07 0.04; O -1.99 0.09 -1.79; O 1.94 0.47 1.84; O -2.23 -0.15 1.66; O 0.44 -2.78 -0.10; O -0.17 -1.52 -2.66; O 1.03 0.88 -2.80; O -0.19 -1.31 2.96; Zn 0.72 -2.64 1.81; O -0.32 3.06 -1.13; O 2.78 -1.40 -1.32; O -2.45 -2.35 -0.54; O 2.85 1.92 -0.33", "its_own_atoms'_wavenumbers_cm⁻¹": [371, 215, 193], "formation_energy_eV": {"r²SCAN": -1.26, "HSE06": -1.05, "DD-PBE0": -0.69, "HISS": -0.71, "HSE06, relaxed": -1.01}, "of_which_the_images'_correction_in_r²SCAN_eV": 0.11, "to_add_for_a_free_energy_eV": {"against": "1 bar of F₂ and 0.2 bar of O₂", "100 °C": -0.07, "250 °C": -0.11, "400 °C": -0.14}}, {"charge": "−1", "starting_structures": "40, of which 29 shared their charge with a band, or had no bond to hold it", "it_is": "a fluoride ion, with two electrons trapped near it", "its_anions": [{"atom": "F", "its_metals_(and_how_many_O_each_has)": "Ga at 1.93 Å (4 O), Zn at 2.19 Å (4 O), Zn at 2.28 Å (4 O)", "Bader_charge_e": -0.81}], "trapped_electrons": {"of_the_highest_filled_level": "In with 4 O has 24% (and gains 0.72 e), In with 6 O has 7% (and gains 0.22 e)", "closest_of_those_metals": "In–In at 3.40 Å, against 3.71 in the perfect film"}, "from_the_chosen_site_Å": 0.3, "film's_change": {"furthest_move": "O by 3.54 Å", "move_over_0.5_Å": "2 O", "bonds_broken": "1 In–O and 2 Zn–O", "bonds_made": "2 In–O and 3 Zn–O"}, "atoms_within_3.5_Å_xyz": "F 0.00 0.00 0.00; Ga -1.01 -1.32 -0.97; Zn -0.26 0.35 2.14; Zn 2.28 -0.02 0.16; Zn -1.85 1.67 -0.71; O 1.70 0.55 2.00; O -2.01 0.14 -1.82; O 0.36 -2.78 -0.12; O -2.33 0.04 1.66; O -0.09 -1.35 -2.57; O 2.67 -1.35 -1.22; O -0.46 -1.51 2.83; O 2.59 1.95 -0.26; Zn 0.62 -2.71 1.79; In 1.21 2.47 -1.92; O -2.53 -2.23 -0.46; O -0.76 3.17 -1.08", "its_own_atoms'_wavenumbers_cm⁻¹": [397, 218, 194], "trapped_electrons'_Kohn–Sham_level_from_the_conduction_edge_eV": {"r²SCAN": 0.11, "HSE06": -0.28, "DD-PBE0": -0.98, "HISS": -0.57, "HSE06, relaxed": -0.5}, "formation_energy_eV": {"r²SCAN": 1.24, "HSE06": 1.23, "DD-PBE0": 0.92, "HISS": 1.23, "HSE06, relaxed": 1.17}, "of_which_the_images'_correction_in_r²SCAN_eV": 0.05, "to_add_for_a_free_energy_eV": {"against": "1 bar of F₂ and 0.2 bar of O₂", "100 °C": -0.07}}], "between_the_charges'_forms_in_r²SCAN_Å": {"+1 and −1": 0.2}, "levels_from_the_conduction_edge_eV": {"(+1/−1)": {"r²SCAN": 1.25, "HSE06": 1.14, "DD-PBE0": 0.81, "HISS": 0.97, "HSE06, relaxed": 1.09}}, "stablest_of_these_charges_at_the_conduction_edge,_before_any_hop": {"r²SCAN": "+1", "HSE06": "+1", "DD-PBE0": "+1", "HISS": "+1", "HSE06, relaxed": "+1"}, "those_methods_agree_on_it": true, "formation_energy_of_this_site's_bare_vacancy,_before_any_settling_elsewhere,_by_charge_eV": {"+2": {"r²SCAN": 2.99, "HSE06": 3.13, "DD-PBE0": 3.86, "HISS": 4.02}, "0": {"r²SCAN": 4.21, "HSE06": 4.04, "DD-PBE0": 4.08, "HISS": 4.37, "HSE06, relaxed": 4.03}}, "energy_of_filling_it_from_½F₂,_with_electrons_at_the_conduction_edge_eV": {"from charge 0 to +1": {"r²SCAN": -5.47, "HSE06": -5.09, "DD-PBE0": -4.77, "HISS": -5.08, "HSE06, relaxed": -5.04}, "from charge +2 to +1": {"r²SCAN": -4.26, "HSE06": -4.17, "DD-PBE0": -4.56, "HISS": -4.73}}, "if_it_parts_into_that_vacancy_and_a_distant_ion": {"added_ions_compared_in_this_cell": 2, "formation_energy_of_the_lowest_at_−1_eV": {"r²SCAN": -3.11, "HSE06": -3.25, "DD-PBE0": -3.65, "HISS": -4.04, "HSE06, relaxed": -3.28}, "its_sum_with_the_neutral_vacancy's_eV": {"r²SCAN": 1.1, "HSE06": 0.8, "DD-PBE0": 0.42, "HISS": 0.33, "HSE06, relaxed": 0.76}, "that_sum_over_the_searched_form_at_−1_eV": {"r²SCAN": -0.15, "HSE06": -0.44, "DD-PBE0": -0.5, "HISS": -0.9, "HSE06, relaxed": -0.42}, "level_(+1/−1)_with_that_sum,_from_the_conduction_edge_eV": {"r²SCAN": 1.18, "HSE06": 0.92, "DD-PBE0": 0.56, "HISS": 0.52, "HSE06, relaxed": 0.88}}, "notes": ["At charge −1, in r²SCAN and HSE06, the highest filled level lies over the conduction edge or within 0.3 eV of it, so in a larger cell the band may take its electrons.", "At charge −1, the film doesn't go back once the defect is undone, but in r²SCAN stays 1.46 eV over where it began.", "In r²SCAN, HSE06, DD-PBE0, HISS and relaxed HSE06 it's a shallow donor here, unless the ion can leave its site behind, and this form at −1 is at most metastable."], "note_on_the_runs": "A run of rough relaxations has up to four, with the time of all and the steps of the longest.", "run_times": ["rough r²SCAN relaxations of a search, in our DFT code, 28 runs (161 atoms): 88 to 1,795 s each on 4 vCPUs (AMD EPYC, Intel Xeon).", "relaxations with a learned potential, and not DFT (161 atoms): 6 s on one shared H100.", "r²SCAN relaxation and single point, in our DFT code, 4 runs (161 atoms): 152 to 530 s each on 8 vCPUs (AMD EPYC, Intel Xeon).", "single points in HSE06, DD-PBE0, HISS, with the search for lower states, in our DFT code, 2 runs (161 atoms): 40 to 42 s each on one H100.", "HSE06 relaxation and single point, in our DFT code, 2 runs (161 atoms): 25 to 35 s each on one H100.", "r²SCAN force constants by finite differences, in our DFT code, 3 runs (161 atoms): 149 to 233 s each on 8 vCPUs (AMD EPYC).", "the molecule F₂ in each method, with its modes, in our DFT code (2 atoms): 199 s on 8 vCPUs (AMD EPYC).", "the molecule O₂ in each method, in our DFT code (2 atoms): 48 s on one H200.", "rough r²SCAN relaxations of a search, in our DFT code (161 atoms): 73 s on 8 vCPUs (AMD EPYC).", "single points in HSE06, DD-PBE0, HISS, with the search for lower states, in our DFT code (161 atoms): 45 s on one H200.", "HSE06 relaxation and single point, in our DFT code (161 atoms): 20 s on one H200.", "single points in r²SCAN, HSE06, DD-PBE0, HISS, with the search for lower states, in our DFT code (161 atoms): 113 s on one H200.", "single points in HSE06, with the search for lower states, in our DFT code (161 atoms): 37 s on one H200."]}